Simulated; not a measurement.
{"formula": "Na17Ba14CaN6", "space_group": "P-1", "property": "electric field gradients and quadrupole couplings", "method": {"name": "r²SCAN", "program": "dft", "known_error": "These runs use the DFT code's usual PAW data, as the ground state did."}, "notes": ["The gradients are for atoms at rest. Vzz is the tensor's principal value of largest size. A coupling is the size of eQVzz/h, for the isotope's tabulated quadrupole moment Q (Stone, IAEA, INDC(NDS)-0833, 2021). A site's number counts its element's sites in the structure's order.", "The gradients are those of the magnetic state, whose order, uneven filling of the orbitals or slight distortion can give a site a gradient or an asymmetry that the structure's symmetry forbids. Where it makes a site's atoms differ, the largest is given. An NQR line leaves out the hyperfine field of that order, which would split it."], "caution": "Some of these results are doubtful; see the notes after them.", "values": {"sites": {"Na1": {"Vzz_1e21_V_per_m2": 0.41, "asymmetry": 0.54, "Vzz_axis": "at 49° to its shortest bond (to Na)", "isotope": "23Na", "quadrupole_coupling_size_MHz": 1.02, "highest_NQR_line_MHz": 0.537}, "Na2": {"Vzz_1e21_V_per_m2": 0.5, "asymmetry": 0.46, "Vzz_axis": "at 29° to its shortest bond (to Na)", "isotope": "23Na", "quadrupole_coupling_size_MHz": 1.26, "highest_NQR_line_MHz": 0.65}, "Na3": {"Vzz_1e21_V_per_m2": 0.39, "asymmetry": 0.51, "Vzz_axis": "at 71° to its shortest bond (to Na)", "isotope": "23Na", "quadrupole_coupling_size_MHz": 0.991, "highest_NQR_line_MHz": 0.516}, "Na4": {"Vzz_1e21_V_per_m2": -0.2, "asymmetry": 0.87, "Vzz_axis": "at 24° to its shortest bond (to Na)", "isotope": "23Na", "quadrupole_coupling_size_MHz": 0.507, "highest_NQR_line_MHz": 0.284}, "Na5": {"Vzz_1e21_V_per_m2": 0.18, "asymmetry": 0.78, "Vzz_axis": "towards a neighbouring Na", "isotope": "23Na", "quadrupole_coupling_size_MHz": 0.463, "highest_NQR_line_MHz": 0.254}, "Na6": {"Vzz_1e21_V_per_m2": 0.1, "asymmetry": 0.31, "Vzz_axis": "towards a neighbouring Na", "isotope": "23Na", "quadrupole_coupling_size_MHz": 0.244, "highest_NQR_line_MHz": 0.124}, "Na7": {"Vzz_1e21_V_per_m2": 0.19, "asymmetry": 0.58, "Vzz_axis": "at 45° to its shortest bond (to Na)", "isotope": "23Na", "quadrupole_coupling_size_MHz": 0.477, "highest_NQR_line_MHz": 0.252}, "Na8": {"Vzz_1e21_V_per_m2": -0.25, "asymmetry": 0.66, "Vzz_axis": "at 31° to its shortest bond (to Na)", "isotope": "23Na", "quadrupole_coupling_size_MHz": 0.639, "highest_NQR_line_MHz": 0.342}, "Na9": {"Vzz_1e21_V_per_m2": 0.21, "asymmetry": 0.97, "Vzz_axis": "at 79° to its shortest bond (to Na)", "isotope": "23Na", "quadrupole_coupling_size_MHz": 0.531, "highest_NQR_line_MHz": 0.304}, "Ba1": {"Vzz_1e21_V_per_m2": -18.6, "asymmetry": 0.18, "isotope": "137Ba", "quadrupole_coupling_size_MHz": 106, "highest_NQR_line_MHz": 53.4}, "Ba2": {"Vzz_1e21_V_per_m2": -4.75, "asymmetry": 0.69, "isotope": "137Ba", "quadrupole_coupling_size_MHz": 27.1, "highest_NQR_line_MHz": 14.6}, "Ba3": {"Vzz_1e21_V_per_m2": -4.89, "asymmetry": 0.23, "isotope": "137Ba", "quadrupole_coupling_size_MHz": 27.9, "highest_NQR_line_MHz": 14.1}, "Ba4": {"Vzz_1e21_V_per_m2": -16.2, "asymmetry": 0.06, "isotope": "137Ba", "quadrupole_coupling_size_MHz": 92.6, "highest_NQR_line_MHz": 46.3}, "Ba5": {"Vzz_1e21_V_per_m2": -4.69, "asymmetry": 0.5, "isotope": "137Ba", "quadrupole_coupling_size_MHz": 26.8, "highest_NQR_line_MHz": 13.9}, "Ba6": {"Vzz_1e21_V_per_m2": -5.37, "asymmetry": 0.22, "isotope": "137Ba", "quadrupole_coupling_size_MHz": 30.6, "highest_NQR_line_MHz": 15.4}, "Ba7": {"Vzz_1e21_V_per_m2": -16.9, "asymmetry": 0.09, "isotope": "137Ba", "quadrupole_coupling_size_MHz": 96.5, "highest_NQR_line_MHz": 48.3}, "Ca": {"Vzz_1e21_V_per_m2": -0.18, "asymmetry": 0.81, "isotope": "43Ca", "quadrupole_coupling_size_MHz": 0.18, "highest_NQR_line_MHz": 0.036}, "N1": {"Vzz_1e21_V_per_m2": -2.07, "asymmetry": 0.17, "isotope": "14N", "quadrupole_coupling_size_MHz": 1.02, "highest_NQR_line_MHz": 0.811}, "N2": {"Vzz_1e21_V_per_m2": -2.05, "asymmetry": 0.14, "isotope": "14N", "quadrupole_coupling_size_MHz": 1.01, "highest_NQR_line_MHz": 0.796}, "N3": {"Vzz_1e21_V_per_m2": -1.97, "asymmetry": 0.34, "isotope": "14N", "quadrupole_coupling_size_MHz": 0.974, "highest_NQR_line_MHz": 0.814}}}, "structure": {"cell": {"a": 11.222, "b": 11.984, "c": 13.642, "alpha": 67.08, "beta": 68.48, "gamma": 79.41}, "sites": [["Na", "1a", 0, 0, 0], ["Na", "2i", 0.045, 0.8187, 0.8044], ["Na", "2i", 0.0991, 0.3582, 0.515], ["Na", "2i", 0.1261, 0.893, 0.266], ["Na", "2i", 0.1488, 0.0298, 0.5029], ["Na", "2i", 0.163, 0.6909, 0.5562], ["Na", "2i", 0.2345, 0.0983, 0.7074], ["Na", "2i", 0.3634, 0.4059, 0.6026], ["Na", "2i", 0.4155, 0.9056, 0.3138], ["Ba", "2i", 0.0407, 0.6163, 0.173], ["Ba", "2i", 0.2664, 0.5216, 0.9046], ["Ba", "2i", 0.2804, 0.3129, 0.1943], ["Ba", "2i", 0.3359, 0.1635, 0.9622], ["Ba", "2i", 0.3744, 0.7777, 0.9453], ["Ba", "2i", 0.3909, 0.5712, 0.2297], ["Ba", "2i", 0.4765, 0.7845, 0.6226], ["Ca", "1e", 0.5, 0.5, 0], ["N", "2i", 0.2681, 0.5607, 0.0917], ["N", "2i", 0.4239, 0.3277, 0.9763], ["N", "2i", 0.4876, 0.6414, 0.8077]], "relaxed_in": "r²SCAN", "starting_structure": "a calculated one from the Materials Project"}, "ground_state": {"method": "r²SCAN", "program": "dft", "energy_above_hull_meV_per_atom": 0, "magnetic_order": "ferromagnetic", "kind_of_order_is_decided_in_this_method": false}, "notes_on_the_results": {"notes": ["At Na4, a coarser mesh of k-points changes the gradient by 8%.", "At Na5, a coarser mesh of k-points changes the gradient by 8%.", "At Na6, a coarser mesh of k-points changes the gradient by 17%.", "At Na8, a coarser mesh of k-points changes the gradient by 12%.", "At Ba1, Ba2, Ba3, Ba4, Ba5, Ba6, Ba7, Ca, N1, N2 and N3, a coarser mesh of k-points may change the gradient by up to a quarter, or by 0.04 × 10²¹ V/m² where it is small.", "Where the asymmetry is near 1, Vzz's sign and axis say little.", "The remaining notes are on the crystal's structure and ground state.", "The magnetic order is undecided, since a rougher run with opposed spins, which are slight within the atomic spheres, ended near or below parallel spins and wasn't followed up. DFT often gives a metal weak moments that the real one lacks, so this one's may not be real."]}, "run_times": {"this_property": ["r²SCAN single point with electric field gradients (38 atoms, 80 k-points, spin-polarised): 32 min on 16 vCPUs (Intel Xeon).", "r²SCAN single point with electric field gradients on a coarser k-mesh as a check (38 atoms, 45 k-points, spin-polarised): 8.1 min on 16 vCPUs (Intel Xeon).", "Together these used 11 vCPU-hours."]}}